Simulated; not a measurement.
{"formula": "Cs3P7", "space_group": "P4_1", "property": "band gap under pressure", "method": {"name": "r²SCAN+rVV10, from cells of slightly less and more volume with the shape and atoms relaxed, at 0 K", "program": "dft", "known_error": "In our tests of r²SCAN on nine mostly stiff crystals without moments, the gap's dE/d ln V was on average 1.0 eV from the measured one and its dE/dP 7 meV per GPa, though a soft crystal's error per GPa can be many times that."}, "notes": ["The remaining notes are on the crystal's structure and ground state.", "The gap in r²SCAN+rVV10 is typically 20 to 30% too narrow, by our tests."], "caution": "Some of these results are doubtful; see the notes after them.", "values": {"gap_slope_with_pressure_meV_per_GPa": -50.1, "gap_slope_with_log_volume_eV": 0.69, "least_direct_gap_slope_with_log_volume_eV": 0.63, "hydrostatic_bulk_modulus_GPa": 13.9}, "structure": {"cell": {"a": 9.015, "c": 16.658}, "sites": [["Cs", "4a", 0.0225, 0.1627, 0.006], ["Cs", "4a", 0.2579, 0.3832, 0.5], ["Cs", "4a", 0.2674, 0.5827, 0.9116], ["P", "4a", 0.0019, 0.3427, 0.7966], ["P", "4a", 0.0093, 0.7128, 0.1615], ["P", "4a", 0.0284, 0.3544, 0.1915], ["P", "4a", 0.0974, 0.4434, 0.3072], ["P", "4a", 0.1108, 0.5236, 0.1085], ["P", "4a", 0.2064, 0.3743, 0.7179], ["P", "4a", 0.2104, 0.6039, 0.6889]], "relaxed_in": "r²SCAN+rVV10", "starting_structure": "a calculated one from the Materials Project"}, "ground_state": {"method": "r²SCAN+rVV10", "program": "dft", "energy_above_hull_meV_per_atom": 0, "band_gap_eV": 2.56, "magnetic_order": "none"}, "notes_on_the_results": {"notes": ["With 2% less and more volume (steps of 0.02 in ln V), and the shape and atoms relaxed, the pressure changes by +0.29 and −0.26 GPa, which is a bulk modulus of 13.9 GPa. Each 1% of volume changes a by 0.38% and c by 0.24%.", "The r²SCAN+rVV10 gap changes by −16 meV when squeezed and by +12 meV when stretched, so dE/d ln V is 0.69 eV and dE/dP is −50.1 meV per GPa.", "The least direct gap changes by −14 meV when squeezed and by +11 meV when stretched, so its dE/d ln V is 0.63 eV and its dE/dP is −45.2 meV per GPa.", "A slope of under 1 eV in the volume is within the method's error, so even its sign is unsure."]}, "run_times": {"this_property": ["r²SCAN+rVV10 relaxation in a fixed cell, 5 runs (40 atoms, 36 k-points): from 28 s (3 steps) to 71 s (5 steps) on 16 vCPUs (AMD EPYC), summing to 4.0 min.", "r²SCAN+rVV10 single point with band energies, 3 runs (40 atoms, 8 k-points, bands at 25 k-points): 36 to 44 s each on 16 vCPUs (AMD EPYC), summing to 2.0 min.", "Together these used 97 vCPU-minutes."]}}